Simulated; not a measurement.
{"formula": "SnSe2", "space_group": "I-42d", "property": "infrared spectrum", "method": {"name": "r²SCAN+rVV10, from the harmonic vibrations at Γ and the Born charges, with the response to a field in r²SCAN", "program": "dft", "known_error": "In our tests of r²SCAN on 200 measured infrared and Raman lines of 41 crystals, half of the frequencies were within 1.6% and nine in ten within 7%, soft ones worst, but no intensity was compared with a measurement."}, "notes": ["By symmetry, the optical modes are A1 + 2B1, seen in Raman spectra alone; 2B2 + 4E, seen in both Raman and infrared spectra; and 2A2, seen in neither.", "Only a few kinds of bond are examined in naming a mode's motion, so it may also stretch others.", "The lines are at their harmonic, transverse frequencies. Stability away from Γ wasn't calculated. Intensities are areas, averaged over directions and for a mole of the formula as it's written. A relative one has the largest as 100, and is null where symmetry forbids the line. Brackets give the direction of the field that is absorbed. Only the main shares of the kinetic energy are given.", "The values leave out spin–orbit coupling.", "The remaining notes are on the crystal's structure and ground state.", "The gap in r²SCAN+rVV10 is typically 20 to 30% too narrow, by our tests."], "structure": {"cell": {"a": 5.818, "c": 10.801}, "sites": [["Sn", "4a", 0, 0, 0], ["Se", "8d", 0.2739, 0.25, 0.125]], "relaxed_in": "r²SCAN+rVV10", "starting_structure": "a calculated one from the Alexandria database"}, "values": {"infrared_active_lines": 6, "strongest_line_cm-1": 226, "its_intensity_km_per_mol": 230, "total_intensity_km_per_mol": 466, "highest_polar_longitudinal_frequency_cm-1": 253, "lines": [{"frequency_cm-1": 45, "symmetry": "E (⊥ c)", "relative_intensity": 7, "raman_active": true, "kinetic_energy": "Se 90%"}, {"frequency_cm-1": 74, "symmetry": "A2", "relative_intensity": null, "raman_active": false, "kinetic_energy": "Se 100%"}, {"frequency_cm-1": 81, "symmetry": "B2 (∥ c)", "relative_intensity": 15, "raman_active": true, "kinetic_energy": "Se 75%, Sn 25%"}, {"frequency_cm-1": 86, "symmetry": "E (⊥ c)", "relative_intensity": 3, "raman_active": true, "kinetic_energy": "Sn 56%, Se 44%"}, {"frequency_cm-1": 121, "symmetry": "B1", "relative_intensity": null, "raman_active": true, "kinetic_energy": "Sn 57%, Se 43%"}, {"frequency_cm-1": 172, "symmetry": "A1", "relative_intensity": null, "raman_active": true, "kinetic_energy": "Se 100%"}, {"frequency_cm-1": 200, "symmetry": "A2", "relative_intensity": null, "raman_active": false, "kinetic_energy": "Se 100%", "motion": "stretches Sn–Se"}, {"frequency_cm-1": 217, "symmetry": "B2 (∥ c)", "relative_intensity": 65, "raman_active": true, "kinetic_energy": "Se 68%, Sn 32%", "motion": "stretches Sn–Se"}, {"frequency_cm-1": 226, "symmetry": "E (⊥ c)", "relative_intensity": 100, "raman_active": true, "kinetic_energy": "Se 58%, Sn 42%", "motion": "stretches Sn–Se"}, {"frequency_cm-1": 229, "symmetry": "B1", "relative_intensity": null, "raman_active": true, "kinetic_energy": "Se 57%, Sn 43%", "motion": "stretches Sn–Se"}, {"frequency_cm-1": 244, "symmetry": "E (⊥ c)", "relative_intensity": 12, "raman_active": true, "kinetic_energy": "Se 51%, Sn 49%", "motion": "stretches Sn–Se"}]}, "ground_state": {"method": "r²SCAN+rVV10", "program": "dft", "energy_above_hull_meV_per_atom": 67, "magnetic_order": "none"}, "notes_on_the_results": {"notes": ["The Born charges, as means over directions and each element's atoms, are 3.07 for Sn and −1.53 for Se. A line's dipole needn't follow from the mean Born charges, since their principal values run from −2.56 to −0.93 for Se.", "The remaining notes are on the crystal's structure and ground state.", "The crystal lies 67 meV per atom above another structure of this formula, a measured one (COD 1548807) in space group P-3m1."]}, "run_times": {"this_property": ["r²SCAN+rVV10 finite-difference Γ-point phonons with their ground state (6 atoms, 147 k-points): 69 s on 16 vCPUs (Intel Xeon).", "r²SCAN DFPT permittivity and Born charges with their ground state (6 atoms, 147 k-points, further k-points of its own for the field's response): 20 s on 16 vCPUs (AMD EPYC).", "Together these used 24 vCPU-minutes."]}}